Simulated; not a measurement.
{"formula": "Pd12Ag3Ge", "space_group": "P4/mmm", "property": "relaxed structure and formation energy", "method": {"name": "r²SCAN", "program": "dft", "known_error": "On alloys and other crystals with few anions or none in our tests, it missed measured formation enthalpies by 0.05 eV per atom and volumes by 1.5% on average. Its competing phases and elements may have used any of our builds. Put on one zero, their energies agreed within 0.13 meV per atom in nine of ten, but about one magnetic run in fifty ended in another state."}, "notes": ["A learned potential took the relaxation's first steps, and DFT finished it. No distortion of lower symmetry was looked for, except any that an order of spins or orbitals brings, so the crystal may be unstable against one.", "The hull is built from a list of measured and predicted phases of these elements, in the same method. Most of those were relaxed by a learned potential and then loosely by DFT, which in a few left the potential's cell as it was.", "In our tests the cohesive energies of 22 transition metals missed by 0.4 eV per atom on average, and a compound carries its elements' errors in proportion.", "The states at the Fermi level are averaged over about 0.1 eV.", "A label such as Pd1 counts that element's sites, in the structure's order.", "The formation energy is relative to fcc Pd (ferromagnetic in r²SCAN, unlike the real metal; the moments lower that metal by about 10 meV per Pd atom), fcc Ag and diamond Ge.", "Our list of phases has no other structure of this formula, so none was compared."], "caution": "Some of these results are doubtful; see the notes after them.", "values": {"formation_energy_eV_per_atom": -0.103, "energy_above_hull_meV_per_atom": 42, "cohesive_energy_eV_per_atom": 3.96, "band_gap_eV": 0.0, "states_at_fermi_level_per_eV_per_atom": 1.03, "unenhanced_sommerfeld_coefficient_mJ_per_K2_per_mol_of_atoms": 2.43, "density_g_per_cm3": 11.36, "volume_Å3_per_atom": 15.28, "magnetic_order": "ferromagnetic", "kind_of_order_is_decided_in_this_method": false, "net_moment_μB_per_formula_unit": 0.7, "dimensions_of_bonding": 3, "is_polar": false, "nearest_neighbours_Å": {"Pd–Ge": 2.69, "Pd–Pd": 2.69, "Pd–Ag": 2.79}, "neighbours": {"Pd1, Pd3 and Pd4": "8 Pd at 2.79 to 2.82 Å and 4 Ag at 2.79 to 2.82 Å [cuboctahedron]", "Pd2": "8 Pd at 2.69 Å and 4 Ge at 2.82 Å [cuboctahedron]", "Pd5": "8 Pd (2 at 2.69, 2 at 2.81 and 4 at 2.82 Å), 2 Ge at 2.69 Å and 2 Ag at 2.81 Å [cuboctahedron]", "Ag1 and Ag2": "12 Pd at 2.79 to 2.82 Å [cuboctahedron]", "Ge": "12 Pd (8 at 2.69 and 4 at 2.82 Å) [cuboctahedron]"}, "shortest_distances_of_other_pairs_Å": {"Ag–Ge": 3.77, "Ag–Ag": 3.89, "Ge–Ge": 3.99}, "lowest_mixture_of_other_formulas": [{"formula": "PdAg", "space_group": "R-3m", "share_of_atoms": 0.375, "formation_energy_eV_per_atom": -0.076, "structure_is_from": "the Materials Project"}, {"formula": "Pd5Ge", "space_group": "C2/m", "share_of_atoms": 0.375, "formation_energy_eV_per_atom": -0.31, "structure_is_from": "the Materials Project"}, {"formula": "Pd", "share_of_atoms": 0.25}], "energy_above_that_mixture_meV_per_atom": 42}, "structure": {"cell": {"a": 3.995, "c": 15.323}, "sites": [["Pd", "1a", 0, 0, 0], ["Pd", "1b", 0, 0, 0.5], ["Pd", "2g", 0, 0, 0.2538], ["Pd", "4i", 0, 0.5, 0.1269], ["Pd", "4i", 0, 0.5, 0.3828], ["Ag", "1c", 0.5, 0.5, 0], ["Ag", "2h", 0.5, 0.5, 0.254], ["Ge", "1d", 0.5, 0.5, 0.5]], "relaxed_in": "r²SCAN", "before_relaxation": {"source": "a calculated one from the Alexandria database", "space_group": "P4/mmm", "cell": {"a": 4.005, "c": 15.699}, "sites": [["Pd", "1a", 0, 0, 0], ["Pd", "1b", 0, 0, 0.5], ["Pd", "2g", 0, 0, 0.2534], ["Pd", "4i", 0, 0.5, 0.1268], ["Pd", "4i", 0, 0.5, 0.3821], ["Ag", "1c", 0.5, 0.5, 0], ["Ag", "2h", 0.5, 0.5, 0.2537], ["Ge", "1d", 0.5, 0.5, 0.5]]}}, "notes_on_the_results": {"notes": ["The magnetic order is undecided, since the lowest states are too close to rank with confidence. DFT often gives a metal weak moments that the real one lacks, so this one's may not be real."]}, "run_times": {"relaxation_and_ground_state": ["The learned potential PET-MAD, first guess at the structure, which DFT may not use (16 atoms): 15 s on 4 vCPUs (AMD EPYC).", "r²SCAN single point, 3 runs (16 atoms): from 25 s (243 k-points, light settings) to 51 s (196 k-points, spin-polarised, light settings) on 4 vCPUs (Intel Xeon), summing to 1.8 min.", "r²SCAN single point, 19 runs (spin-polarised): from 18 s (16 atoms, 200 k-points, light settings) to 4.1 min (32 atoms, 576 k-points) on 16 vCPUs (Intel Xeon), summing to 18 min.", "r²SCAN relaxation, 4 runs (spin-polarised, 5 steps): from 13 s (16 atoms, 196 k-points) to 4.3 min (32 atoms, 576 k-points) on 16 vCPUs, summing to 9.1 min.", "r²SCAN single point with band energies (16 atoms, 1,152 k-points, bands at 111 k-points, spin-polarised): 1.9 min on 16 vCPUs (Intel Xeon).", "Together these used 8.0 vCPU-hours."]}}